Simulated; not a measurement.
{"formula": "CrSeS", "space_group": "P2_1/m", "property": "magnetic ordering temperature, exchange couplings and magnons", "method": {"name": "r²SCAN linear response, with a classical Monte Carlo", "program": "The DFT code and UppASD 6.0.2"}, "notes": ["These values belong to the calculated collinear order, which may well not be the real one, and another order would have others.", "The spins are turned slightly, with all the electrons free to relax, and the energy is mapped on E = −Σ J e·e over pairs of unit vectors, so a positive J favours parallel spins.", "The Curie–Weiss temperature is much rougher than an ordering temperature, and can have the wrong sign where couplings compete.", "A coupling's neighbours are the number of such pairs that an atom of its first site has, on average.", "The remaining notes are on the crystal's structure and ground state.", "Without a U, r²SCAN+rVV10 can turn an insulating sulfide or selenide with moments into a metal, as r²SCAN did GaV₄S₈ in our tests, though most such metals had no gap in HSE06 either.", "r²SCAN+rVV10 can give a metal moments that are too large, or that the real one lacks, and can choose the wrong order."], "caution": "The crystal's structure or ground state is in some doubt; see the notes after the results.", "structure": {"cell": {"a": 5.99, "b": 3.424, "c": 5.499, "beta": 89.48}, "sites": [["Cr", "2e", 0.2242, 0.25, 0.0042], ["Se", "2e", 0.5751, 0.25, 0.2488], ["S", "2e", 0.9173, 0.25, 0.7495]], "relaxed_in": "r²SCAN+rVV10", "starting_structure": "a calculated one from the Alexandria database"}, "values": {"curie_temperature_K": 484, "mean_field_temperature_K": 622, "curie_weiss_temperature_K": 622, "model_keeps_the_order": true, "magnon_bandwidth_meV": 185, "spin_wave_stiffness_meV_Å2": 428, "exchange_stiffness_pJ_per_m": 6.9, "mean_spins_with_what_they_induce_μB": {"Cr": 2.26}, "chief_couplings": [{"pair": "Cr–Cr", "distance_Å": 3.19, "neighbours": 2, "J_meV": 6.8}, {"pair": "Cr–Cr", "distance_Å": 3.42, "neighbours": 2, "J_meV": 14.6}, {"pair": "Cr–Cr", "distance_Å": 3.72, "neighbours": 2, "J_meV": 27.9}, {"pair": "Cr–Cr", "distance_Å": 5.5, "neighbours": 2, "J_meV": 4.3}, {"pair": "Cr–Cr", "distance_Å": 5.8, "neighbours": 2, "J_meV": 4.3}, {"pair": "Cr–Cr", "distance_Å": 6.11, "neighbours": 2, "J_meV": 3.5}, {"pair": "Cr–Cr", "distance_Å": 6.9, "neighbours": 4, "J_meV": 2.7}]}, "ground_state": {"method": "r²SCAN+rVV10", "program": "dft", "energy_above_hull_meV_per_atom": 103, "magnetic_order": "ferromagnetic"}, "notes_on_the_results": {"notes": ["In this calculation it is a metal. The moments on Se (0.21 μB) and S (0.12 μB) count as induced, and not as spins. Induced moments are by Hirshfeld's partitioning.", "All of one atom's couplings add up to: Cr +161 meV. The model fades them out between 12 and 24 Å, and each sum is of the faded ones, though the chief couplings are given whole.", "In the model this order is stable against every small turn, so no spiral, canting or other order lies lower.", "The magnons are from linear spin-wave theory without anisotropy. Their stiffness is the geometric mean of three principal values that run from 220 to 600 meV Å². The higher magnons would be broadened by the electrons' spin flips.", "The response is on a k-mesh of 864 points, with a smearing of 0.1 eV.", "A metal's distant couplings converge slowly. In our test on 142 metals of up to 16 atoms, by the force theorem, a k-mesh 1.5 times as fine, with the couplings faded out by 36 Å, changed the mean-field temperature by a median 1%. It changed those stiffnesses and magnon speeds that we would give as values by a median 3%, and one in ten by over 14%, and it reversed the order's stability against small turns in 9 of the metals.", "The remaining notes are on the crystal's structure and ground state.", "The crystal's relaxation moved far from the starting structure."]}, "run_times": {"this_property": ["r²SCAN single point (6 atoms, 144 k-points, spin-polarised, light settings): 12 s on 4 vCPUs (Intel Xeon).", "r²SCAN single point with exchange couplings (6 atoms, 864 k-points, spin-polarised): 9.6 min on 4 vCPUs (Intel Xeon).", "UppASD, classical Heisenberg Monte Carlo temperature scan with the model's ground state and spin waves (2 spins and 1,024 couplings per cell, supercells of some thousands of spins): 8.0 min on 2 vCPUs (AMD EPYC).", "Together these used 55 vCPU-minutes."]}}